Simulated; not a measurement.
{"formula": "C13H9N5O2", "space_group": "P-1", "property": "relaxed structure and formation energy", "method": {"name": "r²SCAN+rVV10", "program": "dft", "known_error": "On molecular and organic crystals with hydrogen in our tests, none with a Hubbard U, it put 14 formation energies 0.1 eV per atom below their measured enthalpies, and made volumes 5% too small, on average. Its competing phases and elements may have used any of our builds. Put on one zero, their energies agreed within 0.13 meV per atom in nine of ten, but about one magnetic run in fifty ended in another state."}, "notes": ["The hull is built from a list of measured and predicted phases of these elements, in the same method. Most of those were relaxed by a learned potential and then loosely by DFT, which in a few left the potential's cell as it was.", "The formation energy leaves out zero-point energy, which matters with so much hydrogen.", "The cohesive energy is relative to free atoms, and not to free molecules.", "An organic compound can lie far above the hull and still keep, since its bonds change only over high barriers.", "The groups are judged by their atoms' distances, and leave out bonds to metals.", "A label such as C1 counts that element's sites, in the structure's order.", "The formation energy is relative to graphite, H₂ molecules, O₂ molecules and N₂ molecules.", "Our list of phases has no other structure of this formula, so none was compared.", "In a crystal of molecules, the gap in r²SCAN+rVV10 was typically 35 to 45% narrower than by G₀W₀ in our tests."], "structure": {"cell": {"a": 6.396, "b": 6.308, "c": 13.974, "alpha": 96.93, "beta": 91.27, "gamma": 98.9}, "sites": [["C", "2i", 0.0169, 0.2052, 0.4154], ["C", "2i", 0.0282, 0.2412, 0.2474], ["C", "2i", 0.1246, 0.1959, 0.3306], ["C", "2i", 0.173, 0.7019, 0.7537], ["C", "2i", 0.1853, 0.7387, 0.5849], ["C", "2i", 0.2245, 0.7287, 0.4074], ["C", "2i", 0.235, 0.724, 0.1055], ["C", "2i", 0.2797, 0.6897, 0.6688], ["C", "2i", 0.3872, 0.223, 0.8928], ["C", "2i", 0.388, 0.2259, 0.7937], ["C", "2i", 0.4036, 0.7458, 0.354], ["C", "2i", 0.4173, 0.7477, 0.2502], ["C", "2i", 0.4208, 0.7508, 0.0554], ["H", "2i", 0.0913, 0.1689, 0.4805], ["H", "2i", 0.059, 0.7099, 0.3864], ["H", "2i", 0.0826, 0.702, 0.067], ["H", "2i", 0.2436, 0.6653, 0.8195], ["H", "2i", 0.2401, 0.1993, 0.93], ["H", "2i", 0.2801, 0.1499, 0.3292], ["H", "2i", 0.2417, 0.2071, 0.7506], ["H", "2i", 0.4341, 0.6412, 0.6674], ["H", "2i", 0.4161, 0.7529, 0.9781], ["O", "2i", 0.0403, 0.2155, 0.0822], ["O", "2i", 0.3351, 0.2351, 0.1649], ["N", "2i", 0.1428, 0.2298, 0.1587], ["N", "2i", 0.2306, 0.7237, 0.2007], ["N", "2i", 0.2978, 0.7354, 0.4993], ["N", "2i", 0.4247, 0.2377, 0.5839], ["N", "2i", 0.4877, 0.2441, 0.4966]], "relaxed_in": "r²SCAN+rVV10", "before_relaxation": {"source": "a measured one from the Crystallography Open Database", "space_group": "P-1", "cell": {"a": 6.465, "b": 6.603, "c": 14.076, "alpha": 97.98, "beta": 91.06, "gamma": 100.22}, "sites": [["C", "2i", 0.0144, 0.205, 0.4133], ["C", "2i", 0.029, 0.2465, 0.2484], ["C", "2i", 0.1215, 0.1983, 0.3296], ["C", "2i", 0.1656, 0.6951, 0.7512], ["C", "2i", 0.182, 0.7383, 0.5856], ["C", "2i", 0.2267, 0.7311, 0.4076], ["C", "2i", 0.2502, 0.7307, 0.1071], ["C", "2i", 0.2713, 0.6851, 0.667], ["C", "2i", 0.3793, 0.2231, 0.8878], ["C", "2i", 0.384, 0.2256, 0.7899], ["C", "2i", 0.4029, 0.7481, 0.356], ["C", "2i", 0.4222, 0.7508, 0.252], ["C", "2i", 0.4357, 0.7546, 0.0596], ["H", "2i", 0.0747, 0.1711, 0.4697], ["H", "2i", 0.0854, 0.7179, 0.3843], ["H", "2i", 0.1222, 0.7136, 0.0702], ["H", "2i", 0.2257, 0.6622, 0.8079], ["H", "2i", 0.2489, 0.2062, 0.9184], ["H", "2i", 0.2568, 0.161, 0.3277], ["H", "2i", 0.2575, 0.2114, 0.7522], ["H", "2i", 0.4041, 0.6423, 0.6647], ["H", "2i", 0.4351, 0.7556, 0.9921], ["O", "2i", 0.0427, 0.2276, 0.0836], ["O", "2i", 0.3337, 0.2404, 0.165], ["N", "2i", 0.1437, 0.2375, 0.1594], ["N", "2i", 0.239, 0.7299, 0.2015], ["N", "2i", 0.2958, 0.737, 0.4996], ["N", "2i", 0.4265, 0.2362, 0.5825], ["N", "2i", 0.4911, 0.2425, 0.4954]]}}, "values": {"formation_energy_eV_per_atom": 0.036, "energy_above_hull_meV_per_atom": 373, "cohesive_energy_eV_per_atom": 5.17, "band_gap_eV": 2.2, "gap_is_direct": false, "least_direct_gap_eV": 2.27, "density_g_per_cm3": 1.61, "volume_Å3_per_atom": 9.53, "magnetic_order": "none", "covalent_groups_of_non_metals_per_formula_unit": {"C13H9N5O2": 1}, "dimensions_of_bonding": 0, "is_polar": false, "nearest_neighbours_Å": {"C–H": 1.08, "O–N": 1.23, "N–N": 1.3, "C–N": 1.33}, "neighbours": {"C1, C3, C4, C8, C9, C10 and C13": "1 H at 1.08 Å and 2 C at 1.38 to 1.40 Å (C–C–C 118 to 120°)", "C2, C5, C11 and C12": "2 C at 1.38 to 1.46 Å and 1 N at 1.34 to 1.45 Å", "C6 and C7": "1 H at 1.08 Å, 1 N at 1.33 to 1.35 Å and 1 C at 1.38 to 1.39 Å (N–C–C 105 to 124°)", "H1, H2, H3, H4, H5, H6, H7, H8 and H9": "1 C at 1.08 Å", "O1 and O2": "1 N at 1.23 Å", "N1": "2 O at 1.23 Å (124° apart) and 1 C at 1.45 Å", "N2": "2 C at 1.33 and 1.34 Å (118° apart)", "N3": "2 C at 1.35 and 1.41 Å and 1 N at 1.36 Å", "N4": "1 N at 1.30 Å and 1 C at 1.37 Å (N–N–C 110°)", "N5": "2 N at 1.30 and 1.36 Å (107° apart)"}, "lowest_mixture_of_other_formulas": [{"formula": "NH4CH2O2N", "space_group": "Ibam", "share_of_atoms": 0.379, "formation_energy_eV_per_atom": -0.731, "structure_is_from": "the Materials Project"}, {"formula": "C", "share_of_atoms": 0.362}, {"formula": "C3H6N6", "space_group": "P2_1/c", "share_of_atoms": 0.259, "formation_energy_eV_per_atom": -0.23}], "energy_above_that_mixture_meV_per_atom": 373}, "measured": ["Measured at 193 K: a = 6.465 Å, b = 6.603 Å, c = 14.076 Å, α = 97.98°, β = 91.06° and γ = 100.22° (Wolff et al., Dalton transactions, 2013; COD 7022812). The relaxed volume is 5.6% smaller. In the measured cell, the relaxed fractional coordinates put every atom but H within 0.11 Å of its measured place, and every H within 0.26 Å. A measured place of H is often rough, above all where it was found with X-rays, which hardly see H and put it too near the atom that it is bonded to."], "notes_on_the_results": {"notes": ["DFT reaches this structure both by itself and after a learned potential has taken the relaxation's first steps. No distortion of lower symmetry was looked for, except any that an order of spins or orbitals brings, so the crystal may be unstable against one.", "Its volume ends 6% smaller than in the measured structure from which it began. The calculation leaves out thermal and zero-point expansion.", "The strongest bonds, judged by their lengths, form separate C₁₃H₉O₂N₅ groups, and the shortest contact between those is H–H at 2.08 Å. Between atoms other than H it is N–N at 3.06 Å.", "No moments survive from a start with parallel spins.", "The band gap is indirect, from a point near k = (0.19, 0.1, 0.29) to the zone-boundary point k = (0, 0.5, 0). The least direct gap lies at Γ. Here k is in the reciprocal axes of the conventional cell."]}, "run_times": {"relaxation_and_ground_state": ["The learned potential PET-MAD, first guess at the structure, which DFT may not use (58 atoms): 59 s on 4 vCPUs (AMD EPYC).", "r²SCAN+rVV10 single point, 2 runs (58 atoms, 18 k-points, spin-polarised): 13 to 14 s each on 16 vCPUs (AMD EPYC).", "r²SCAN+rVV10 relaxation, 5 runs (58 atoms): from 14 s (18 k-points, 2 steps) to 37 s (18 k-points, 15 steps) on 16 vCPUs, summing to 1.9 min.", "r²SCAN+rVV10 single point with band energies, 3 runs (58 atoms, 18 k-points): from 10 s (bands at 15 k-points) to 18 s (bands at 61 k-points) on 16 vCPUs (AMD EPYC), summing to 45 s.", "Together these used 53 vCPU-minutes."]}}